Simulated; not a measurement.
{"formula": "ZrCuGa2", "space_group": "Cmcm", "property": "relaxed structure and formation energy", "method": {"name": "r²SCAN", "program": "dft", "known_error": "On alloys and other crystals with few anions or none in our tests, it missed measured formation enthalpies by 0.05 eV per atom and volumes by 1.5% on average. Its competing phases and elements may have used any of our builds. Put on one zero, their energies agreed within 0.13 meV per atom in nine of ten, but about one magnetic run in fifty ended in another state."}, "notes": ["A learned potential took the relaxation's first steps, and DFT finished it. No distortion of lower symmetry was looked for, except any that an order of spins or orbitals brings, so the crystal may be unstable against one.", "The hull is built from a list of measured and predicted phases of these elements, in the same method. Most of those were relaxed by a learned potential and then loosely by DFT, which in a few left the potential's cell as it was.", "In our tests the cohesive energies of 22 transition metals missed by 0.4 eV per atom on average, and a compound carries its elements' errors in proportion.", "The states at the Fermi level are averaged over about 0.1 eV.", "The formation energy is relative to ω-Zr (lower in r²SCAN than its usual form), fcc Cu and α-Ga."], "values": {"formation_energy_eV_per_atom": -0.45, "energy_above_hull_meV_per_atom": 43, "cohesive_energy_eV_per_atom": 4.27, "band_gap_eV": 0.0, "states_at_fermi_level_per_eV_per_atom": 0.44, "unenhanced_sommerfeld_coefficient_mJ_per_K2_per_mol_of_atoms": 1.03, "density_g_per_cm3": 7.66, "volume_Å3_per_atom": 15.94, "magnetic_order": "none", "dimensions_of_bonding": 3, "is_polar": false, "nearest_neighbours_Å": {"Cu–Ga": 2.52, "Zr–Ga": 2.82}, "neighbours": {"Zr": "10 Ga (4 at 2.82, 4 at 3.11 and 2 at 3.22 Å), 3 Cu (1 at 2.84 and 2 at 2.93 Å) and 2 Zr at 3.54 Å [2 more Cu at 3.44 Å]", "Cu": "6 Ga (4 at 2.52 and 2 at 2.54 Å) and 3 Zr (1 at 2.84 and 2 at 2.93 Å)", "Ga": "3 Cu (2 at 2.52 and 1 at 2.54 Å), 2 Ga at 2.53 and 2.56 Å and 5 Zr (2 at 2.82, 2 at 3.11 and 1 at 3.22 Å)"}, "shortest_distances_of_other_pairs_Å": {"Cu–Cu": 3.86}, "lowest_mixture_of_other_formulas": [{"formula": "Zr2CuGa3", "space_group": "Cm", "share_of_atoms": 0.6, "formation_energy_eV_per_atom": -0.595, "structure_is_from": "the Materials Project"}, {"formula": "ZrCu6Ga6", "space_group": "Immm", "share_of_atoms": 0.325, "formation_energy_eV_per_atom": -0.271, "structure_is_from": "Alexandria"}, {"formula": "ZrGa2", "space_group": "Imma", "share_of_atoms": 0.075, "formation_energy_eV_per_atom": -0.642, "structure_is_from": "our own calculations"}], "energy_above_that_mixture_meV_per_atom": 43}, "structure": {"cell": {"a": 4.025, "b": 9.938, "c": 6.376}, "sites": [["Zr", "4c", 0, 0.0773, 0.25], ["Cu", "4c", 0, 0.7915, 0.25], ["Ga", "8f", 0, 0.3754, 0.052]], "relaxed_in": "r²SCAN", "before_relaxation": {"source": "a calculated one from the Alexandria database", "space_group": "Cmcm", "cell": {"a": 4.068, "b": 10.032, "c": 6.428}, "sites": [["Zr", "4c", 0, 0.0773, 0.25], ["Cu", "4c", 0, 0.7928, 0.25], ["Ga", "8f", 0, 0.3752, 0.0507]]}}, "notes_on_the_results": {"notes": ["Another structure of this formula, one from Alexandria in space group P4/mmm, lies 20 meV per atom below the crystal. That structure has a formation energy of −0.470 eV per atom and 16.0 Å³ per atom, and is listed with 4 atoms in its primitive cell. On its own mesh of k-points, that structure's gap is zero in r²SCAN.", "The ZrGa₂ in the mixture lies 26 meV per atom below a measured form, which is in space group Cmmm (COD 1522709).", "No lower state came from starting with parallel or opposed spins."]}, "run_times": {"relaxation_and_ground_state": ["The learned potential PET-MAD, first guess at the structure, which DFT may not use (8 atoms): 10 s on 4 vCPUs (AMD EPYC).", "r²SCAN single point, 8 runs (8 atoms): from 14 s (240 k-points, light settings) to 36 s (240 k-points, spin-polarised, light settings) on 4 vCPUs (Intel Xeon), summing to 2.8 min.", "r²SCAN single point, 4 runs (16 atoms, spin-polarised, light settings): from 18 s (120 k-points) to 22 s (144 k-points) on 16 vCPUs (Intel Xeon), summing to 82 s.", "r²SCAN relaxation, 2 runs (8 atoms): 15 s (300 k-points, 5 steps) and 18 s (750 k-points, 4 steps) on 16 vCPUs (Intel Xeon).", "r²SCAN single point with band energies (8 atoms, 320 k-points, bands at 330 k-points): 19 s on 16 vCPUs (Intel Xeon).", "Together these used 47 vCPU-minutes."]}}